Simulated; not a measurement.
{"step": "CHCO* → CH* + CO*", "face": "Mo(111)", "about": "Part of a network of reactions for the thermal atomic layer deposition of Mo on itself. The slab was cut from the crystal at rev-vdW-DF2's lattice (a = 3.149 Å), and is 9.7 Å thick, with its lowest 50% of atoms held. In rev-vdW-DF2 its surface energy is 8% above that of the lowest face that was tried, (110). In rev-vdW-DF2's tests of this slab with Cl, CO and an adatom, a finer k-mesh than the energies' moved an energy of adsorption by up to 0.03 eV (1.5%), a wider cell (where the site was the same) by 0.010 eV (0.6%), and more held layers by 0.06 eV (3.7%), where the percentages are of those energies' mean size.", "method": "Plane-wave PAW DFT in our DFT code. rev-vdW-DF2 made the structures and vibrations, from starts that learned potentials proposed, and r²SCAN+rVV10, optB88-vdW and RPBE are single points on those structures. optB88-vdW is close kin to rev-vdW-DF2, so their agreement shows little, and RPBE has no dispersion, so it binds large fragments too weakly. A star marks what is adsorbed. Each fragment is alone in its cell on a clean face, where a film that grows is crowded and rough. Energies are electronic, with no zero-point energy unless they say so. The slab is Mo84, with its lowest 42 atoms held, in a cell of 1.20 nm² by 25 Å, with a dipole correction. Its k-mesh is 2×2 shifted for structures and 3×3 shifted for energies, which are extrapolated from a Gaussian smearing of 0.2 eV. Each energy had a search for lower electronic states. rev-vdW-DF2's also tested for a magnet, and the other methods have spin only where it found one. Wavenumbers are with the slab held still, so by the reduced mass the stretch of a bond to one of its atoms is too low, by up to about half where that atom is much the lighter. Reactants and products are each at their lowest found, and apart, from runs that aren't among those timed here. Atoms count as bonded within 1.22 times the sum of their covalent radii plus 0.1 Å, and hollows of different stacking aren't told apart.", "search": "The learned potential PET-MAD began 18 scans and 40 guesses with the bonds half made, and refined the lowest, which it also tried at 24 other places. Another learned potential climbed from 32 copies of the lowest tops. DFT tried 1 of the lowest paths, and a lower one may exist. Moves between sites and conformers are taken to be faster than the step. One calculator jumped between all these structures, which is the likely cause of any warning on its trajectory's energy.", "known_errors": ["Against 15 barriers of small molecules on Ru, Rh, Ir and NiAl, derived from measurements (three are those of functionals that match molecular beams, one of them RPBE), the mean absolute error was 0.41 eV (46% of the mean size) in rev-vdW-DF2, 0.50 (55%) in r²SCAN+rVV10, 0.35 (39%) in optB88-vdW and 0.16 (18%) in RPBE. On average rev-vdW-DF2 put the 7 from the gas 0.56 eV (77%) too low, the 5 splittings on the surface 0.29 eV (31%) too low and the 3 recombinations 0.28 eV (22%) too high. In rev-vdW-DF2, 29 differences between them of over 0.2 eV (0.87 on average) were 58% off, and 86% had the right sign. So rev-vdW-DF2 missed our pass mark (0.2 eV and 25%, with differences under 50% off and 85% right in sign). RPBE met it. Trends between faces are barely tested. No measured case had a halogen, a precursor or a large ligand, or was on Mo or a silicide.", "A random 162 steps were searched again on PET-MAD alone, about three times as hard and from another seed. In rev-vdW-DF2 its top was over 0.1 eV lower (about 14% of a typical barrier) in 24, and that much higher in 11. Only 10 of the lower ones were converged saddles that lead to the products, and those were at most 0.5 eV lower.", "As a test of the program alone, VASP made r²SCAN+rVV10 single points on the same structures for 1099 steps of smaller fragments without spin. Its barriers differed from our DFT code's by a mean 0.004 eV (0.6% of their mean size), and by at most 0.03."], "outcome": "The top is a saddle that was converged on DFT's forces, with a negative curvature along its mode. DFT relaxations from its two sides gave the structures before and after it. Those could stop at 0.05 eV/Å, so either may be a shelf and no true minimum.", "top_above_the_reactants_eV": {"rev-vdW-DF2": 0.53, "r²SCAN+rVV10": 0.55, "optB88-vdW": 0.51, "RPBE": 0.48, "range": "0.07 eV, 14% of their mean size (0.04 eV without RPBE)"}, "reaction_energy_eV": {"rev-vdW-DF2": 0.27, "r²SCAN+rVV10": 0.32, "optB88-vdW": 0.22, "RPBE": 0.2, "range": "0.12 eV, 48% of their mean size (0.10 eV without RPBE)", "signs": "agree"}, "rates": {"about": "By transition-state theory, at kT/h over the highest in free energy of the top and the two sides, with no tunnelling, diffusion or count of equivalent paths. Where two fragments meet, a constant is per site, and is to be multiplied by both coverages. The adsorbate's atoms vibrate harmonically on a rigid slab, with imaginary modes and those under 50 cm⁻¹ raised to that, which understates the entropy of what is loosely bound.", "°C": [200, 300, 400], "forward": {"rev-vdW-DF2_zero_point_change_to_the_top_eV": -0.06, "rev-vdW-DF2_prefactor_over_the_top_at_300_°C_per_s": "1.2e+13", "log10_rate_constant_per_s": {"rev-vdW-DF2": [8.0, 8.9, 9.6], "r²SCAN+rVV10": [7.7, 8.7, 9.4], "optB88-vdW": [8.2, 9.1, 9.7], "RPBE": [8.5, 9.3, 9.9], "range": [0.8, 0.6, 0.5], "range_without_RPBE": [0.5, 0.4, 0.3]}}, "backward": {"rev-vdW-DF2_zero_point_change_to_the_top_eV": 0.02, "rev-vdW-DF2_prefactor_over_the_top_at_300_°C_per_s": "2.4e+12", "log10_rate_constant_per_s": {"rev-vdW-DF2": [9.5, 10.0, 10.3], "r²SCAN+rVV10": [9.8, 10.2, 10.5], "optB88-vdW": [9.2, 9.7, 10.1], "RPBE": [9.3, 9.8, 10.2], "range": [0.6, 0.5, 0.4], "range_without_RPBE": [0.6, 0.5, 0.4]}}}, "in_rev-vdW-DF2": {"apart": {"CHCO*": "C to 4 Mo (×2); O to 1 Mo", "CH*": "C to 4 Mo", "CO*": "C to 4 Mo; O to 1 Mo"}, "along_the_path": {"before": {"eV_against_the_top_on_the_structures_mesh": -0.52, "parting_C1–C3_Å": 1.48, "bonded": "C to 4 Mo (×2); O to 1 Mo"}, "top": {"eV_against_the_top_on_the_structures_mesh": 0.0, "parting_C1–C3_Å": 2.08, "bonded": "C to 4 Mo (×2); O to 1 Mo"}, "after": {"eV_against_the_top_on_the_structures_mesh": -0.06, "parting_C1–C3_Å": 2.46, "bonded": "C to 4 Mo; C to 3 Mo; O to 1 Mo"}}, "at_the_top": {"bonds_to_the_slab_Å": {"C1–Mo(s)": [2.1, 2.18, 2.23, 2.23], "C3–Mo(s)": [2.15, 2.2, 2.31, 2.65], "O4–Mo(s)": [2.12]}, "own_bonds_Å": {"C1–H2": 1.12, "C3–O4": 1.28}, "bader_charge_e": -1.86, "bader_charges_e": {"C1": -0.95, "H2": 0.03, "C3": 0.17, "O4": -1.12}, "work_function_eV": {"clean": 4.27, "with_it": 4.4}, "d_band_centre_of_the_bonded_atoms_when_clean_eV": -0.16, "largest_move_of_a_slab_atom_Å": 0.23, "wavenumbers_cm-1": "200i 221 277 321 369 401 446 566 636 876 1292 2709", "structure_Å": "C1 0.00 0.00 0.52; H2 0.23 -0.51 1.50; C3 -1.98 -0.52 0.87; O4 -1.93 -1.42 1.77; Mo(s) -0.72 -0.78 -1.45; Mo(s) 1.07 1.34 -0.70; Mo(s) -1.54 1.49 0.10; Mo(s) 1.78 -1.25 0.03; Mo(s) -3.38 -0.24 -0.74; Mo(s) -2.32 -2.68 0.12"}}, "run_times": ["a search for a fragment's poses with the learned potential PET-MAD (88 atoms): 507 s on 16 vCPUs (AMD EPYC).", "a search for a step's saddles with the learned potential PET-MAD (88 atoms): 594 s on 16 vCPUs (AMD EPYC).", "rev-vdW-DF2 search for a saddle and its ends in our DFT code, with the learned potential PET-MAD choosing the steps (88 atoms): 395 s on 16 vCPUs (AMD EPYC).", "rev-vdW-DF2 relaxation of a slab in our DFT code (84 atoms): 71 s on 16 vCPUs (Intel Xeon).", "rev-vdW-DF2 single point on a slab in our DFT code, with a search for lower electronic states, 3 runs (84 to 88 atoms): 55 to 929 s each on 16 vCPUs (AMD EPYC, Intel Xeon).", "r²SCAN+rVV10 single point on a slab in our DFT code, with a search for lower electronic states, 2 runs (84 to 88 atoms): 183 to 450 s each on 16 vCPUs (AMD EPYC, Intel Xeon).", "optB88-vdW single point on a slab in our DFT code, with a search for lower electronic states, 2 runs (84 to 88 atoms): 79 to 81 s each on 16 vCPUs (AMD EPYC, Intel Xeon).", "RPBE single point on a slab in our DFT code, with a search for lower electronic states, 2 runs (84 to 88 atoms): 100 to 168 s each on 16 vCPUs (AMD EPYC, Intel Xeon).", "searches for saddles and their ends with a learned potential, and not DFT (88 atoms): 29 s on one shared H100.", "rev-vdW-DF2 force constants of an adsorbate by finite differences in our DFT code (88 atoms): 733 s on 16 vCPUs (AMD EPYC)."]}